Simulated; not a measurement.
{"formula": "HfAl4C4", "space_group": "P-3m1", "property": "lattice thermal conductivity", "of": {"temperature_K": 300}, "method": {"name": "the phonons' Boltzmann equation with three-phonon, four-phonon and isotope scattering but none by electrons, and wave-like tunnelling between branches, on forces from r²SCAN", "program": "The DFT code, phono3py 4.13 and FourPhonon 1.3, with our own scripts for the force constants", "known_error": "In our test on six metals, against the lattice's part in published calculations that have the electrons' scattering, three came within 15% and three were about 2 to 4 times too high, and four carbides and nitrides that we checked for their high values were 4 to 9 times too high."}, "notes": ["The crystal is taken as perfectly ordered, and any mixing of its elements on one kind of site, as in a solid solution, would usually lower the conductivity, and greatly if their masses differ widely.", "The conductivity is a mean over directions, for the perfect lattice as it is at 0 K, whether or not that survives to this temperature.", "The force constants were fitted to the forces in 78 randomly displaced supercells, without the long-range forces of Born charges, which need a gap.", "In r²SCAN the crystal has no gap, or one of under 0.1 eV. Heat that electrons carry, which is most of a good metal's, is left out, and so is their scattering of phonons. In our test, InAs, InSb and black phosphorus, whose calculated gaps are under 0.1 eV, came within 13% of their measured conductivities. Cu, TiC and θ-TaN came within 15% of the lattice's part in published calculations that have that scattering, but W was 4 times as high. Al was about 2 to 3.5 times as high as published even without it.", "The strongest bonds set the cubic forces' share, which says little of a loosely held atom.", "The carriers' medians are weighted by the heat that each mode carries, and that of the free path needn't be the product of the other two. These medians follow whichever modes still carry the heat, so more scattering can raise them.", "The carriers' speed along a direction is only its part that way, and the figures that name no direction are of the mean.", "Branches are counted from the lowest at each wavevector.", "The phonons' mesh has 363 wavevectors, and a listed mode's share of the heat is that of all its equivalent wavevectors together. The modes nearest Γ also stand for the longer waves that the mesh misses, so their shares, and those of the lowest frequencies, depend on the mesh.", "Tunnelling between branches is in the conductivity, and is left out of the shares of the heat and of the medians. Tunnelling isn't calculated again for any figure in grains, with one isotope or without four-phonon scattering.", "The grains' walls are taken to scatter every phonon.", "The heat capacity and the diffusivity too are the vibrations' alone.", "The supercells' electrons are smeared by 0.2 eV, which weakens any anomaly that comes from the Fermi surface.", "Wavevectors q are in the reciprocal axes of the conventional cell.", "The values leave out spin–orbit coupling."], "structure": {"cell": {"a": 3.326, "c": 21.925}, "sites": [["Hf", "2d", "1/3", "2/3", 0.0608], ["Al", "2c", 0, 0, 0.165], ["Al", "2c", 0, 0, 0.3514], ["Al", "2d", "1/3", "2/3", 0.5454], ["Al", "2d", "1/3", "2/3", 0.7321], ["C", "1a", 0, 0, 0], ["C", "1b", 0, 0, 0.5], ["C", "2c", 0, 0, 0.2531], ["C", "2d", "1/3", "2/3", 0.6328], ["C", "2d", "1/3", "2/3", 0.8768]], "relaxed_in": "r²SCAN", "starting_structure": "a calculated one from the Materials Cloud three-dimensional crystals database, as copied in the data set Massive Atomic Diversity"}, "values": {"conductivity_W_per_m_K": 17, "conductivity_by_axis_W_per_m_K": {"a": 23, "b": 23, "c": 6.0}, "isotopically_pure_conductivity_W_per_m_K": 17, "conductivity_in_100_nm_grains_W_per_m_K": 12, "lattice_thermal_diffusivity_mm2_per_s": 7.1, "isochoric_heat_capacity_MJ_per_m3_K": 2.41, "heat_carriers": {"median_free_path_nm": 30, "median_speed_km_per_s": 3.4, "median_lifetime_ps": 11, "percent_of_heat_capacity_that_carries_half_the_heat": 4.2}, "heat_carriers_along_the_best_direction": {"median_speed_km_per_s": 2.7, "median_lifetime_ps": 9.5, "percent_of_heat_capacity_that_carries_half_the_heat": 3.3}, "heat_carriers_along_the_worst_direction": {"median_speed_km_per_s": 3.8, "median_lifetime_ps": 48, "percent_of_heat_capacity_that_carries_half_the_heat": 0.04}, "frequency_below_which_heat_is_carried_cm-1": {"50%": 148, "90%": 376}, "percent_of_heat_by_frequency_cm-1": {"0 to 50": 9, "50 to 100": 21, "100 to 150": 21, "150 to 200": 15, "200 to 250": 9, "250 to 300": 5, "300 to 350": 7, "350 to 400": 5, "400 to 450": 5, "over 450": 3}, "percent_of_heat_by_branch": {"1": 8, "2": 13, "3": 10, "4": 7, "5": 5, "6": 3, "7 to 54": 53}, "modes_that_carry_the_most_heat": [{"branch": 2, "at": "q = (1/11, 0, 0)", "equivalent_wavevectors": 6, "frequency_cm-1": 50, "speed_km_per_s": 4.3, "lifetime_ps": 41, "percent_of_heat": 3.4}, {"branch": 3, "at": "q = (0, 0, 1/3)", "equivalent_wavevectors": 2, "frequency_cm-1": 42, "speed_km_per_s": 7.1, "lifetime_ps": 78, "percent_of_heat": 2.3}, {"branch": 2, "at": "q = (0, 1/11, 1/3)", "equivalent_wavevectors": 6, "frequency_cm-1": 57, "speed_km_per_s": 3.8, "lifetime_ps": 44, "percent_of_heat": 2.3}, {"branch": 1, "at": "q = (1/11, 0, 0)", "equivalent_wavevectors": 6, "frequency_cm-1": 48, "speed_km_per_s": 3.8, "lifetime_ps": 31, "percent_of_heat": 2.0}, {"branch": 1, "at": "q = (0, 0, 1/3)", "equivalent_wavevectors": 2, "frequency_cm-1": 23, "speed_km_per_s": 3.8, "lifetime_ps": 210, "percent_of_heat": 1.8}, {"branch": 2, "at": "q = (0, 0, 1/3)", "equivalent_wavevectors": 2, "frequency_cm-1": 23, "speed_km_per_s": 3.8, "lifetime_ps": 210, "percent_of_heat": 1.8}, {"branch": 3, "at": "q = (1/11, 0, 0)", "equivalent_wavevectors": 6, "frequency_cm-1": 68, "speed_km_per_s": 4.2, "lifetime_ps": 20, "percent_of_heat": 1.5}, {"branch": 2, "at": "q = (1/11, 0, 1/3)", "equivalent_wavevectors": 6, "frequency_cm-1": 55, "speed_km_per_s": 3.8, "lifetime_ps": 27, "percent_of_heat": 1.4}], "heat_capacity_weighted_anharmonic_linewidth_percent_of_frequency": 0.95, "cubic_forces_at_classical_thermal_displacements_percent_of_harmonic": 13, "four_phonon_percent_of_heat_carrying_phonons_scattering": 3, "tunnelling_percent_of_conductivity": 2}, "ground_state": {"method": "r²SCAN", "program": "dft", "energy_above_hull_meV_per_atom": 12, "magnetic_order": "none"}, "notes_on_the_results": {"notes": ["The conductivity would be 4% higher without four-phonon scattering, and 4% lower in the relaxation-time approximation.", "Our own correction for the longest sound waves, which phono3py's mesh samples poorly, gives 6% of the conductivity.", "A separate calculation of its harmonic spectrum, by frozen waves, found no imaginary mode at its own wavevectors."]}, "run_times": {"this_property": ["Drawing of randomly displaced supercells: 2 s on 4 vCPUs (AMD EPYC).", "r²SCAN single point, 82 runs: from 24 s (54 atoms, 50 k-points) to 3.5 min (90 atoms, 30 k-points) on 16 vCPUs, summing to 1.7 h.", "phono3py and FourPhonon, phonon Boltzmann transport with three-phonon scattering and randomly sampled four-phonon processes, after a fit of force constants to given forces (18 atoms, 363 three-phonon q-points): 5.5 min on 16 vCPUs (AMD EPYC).", "Together these used 29 vCPU-hours."]}}